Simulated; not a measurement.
{"formula": "CaOsSi", "space_group": "P4/nmm", "property": "band gap", "method": {"name": "HSE06, without phonons or spin–orbit coupling", "program": "dft", "known_error": "In our tests HSE06 closed several narrow gaps, of up to 0.3 eV, and an optical one of 0.75 eV. A zero can also be false where the real crystal has a lower symmetry."}, "values": {"band_gap_eV": 0.0, "band_gap_with_spin_orbit_eV": null}, "structure": {"origin_choice": 2, "cell": {"a": 4.243, "c": 6.746}, "sites": [["Ca", "2c", 0.25, 0.25, 0.3207], ["Os", "2a", 0.75, 0.25, 0], ["Si", "2c", 0.25, 0.25, 0.8306]], "relaxed_in": "r²SCAN", "starting_structure": "a calculated one from the Open Quantum Materials Database"}, "ground_state": {"method": "r²SCAN", "program": "dft", "energy_above_hull_meV_per_atom": 0, "band_gap_eV": 0.0, "band_gap_with_spin_orbit_eV": 0.0, "magnetic_order": "none"}, "notes_on_the_results": {"notes": ["HSE06 with spin–orbit coupling wasn't run, since so plain a metal would have no gap with it either."]}, "run_times": {"this_property": ["HSE06 single point with band energies (6 atoms, 128 k-points, bands at 4 k-points): 17 s on 16 vCPUs (Intel Xeon)."]}}